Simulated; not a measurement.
{"formula": "PbUF6", "space_group": "Fm-3m", "property": "refractive index and optical absorption", "method": {"name": "r²SCAN+U by independent particles, moved to HSE06's gap, without excitons, local fields, phonons or spin–orbit coupling", "program": "dft", "known_error": "We have no test on magnets, and in our tests on 54 other crystals with direct gaps over 1.2 eV, it missed the refractive index measured below the gap by 3% on average."}, "notes": ["Spin–orbit coupling, which is left out, splits a partly filled f shell, and may change the gap and this spectrum markedly.", "The onsets share the error of HSE06's gap. We have no test on such magnets, and in our tests on four magnetic dioxides of actinides HSE06 missed the measured gap by 0.3 eV on average.", "The remaining notes are on the crystal's structure and ground state.", "The ground state's moments on uranium are the spins alone, without the orbital moments that spin–orbit coupling brings. The real moments on uranium, and their order, may be quite different, or they may vanish.", "An order of f orbitals can distort a crystal far more here than it really does.", "In our tests on UO₂, CeO₂ and CeF₃, the gap in r²SCAN+U was about 1 to 3 eV too narrow (against the measured gaps in Chen and Kaltsoyannis, J. Phys. Chem. C 126, 11426, 2022; Lukens et al., Chemical Science, 2023; and Itoh et al., Journal of Luminescence, 2009).", "With spin–orbit coupling a gap in r²SCAN+U is usually too narrow, so it needn't be nearer the real one than the gap without.", "r²SCAN+U can choose the wrong magnetic order, or give one to a crystal that really has none."], "caution": "Some of these results are doubtful; see the notes after them.", "structure": {"cell": {"a": 9.288}, "sites": [["Pb", "4a", 0, 0, 0], ["U", "4b", 0.5, 0.5, 0.5], ["F", "24e", 0.2643, 0, 0]], "relaxed_in": "r²SCAN+U (U = 1 eV on uranium)", "starting_structure": "a calculated one, made by putting other elements into a structure from the Materials Project or the Crystallography Open Database and relaxing it with the learned potential PET-OMat"}, "values": {"refractive_index_at_long_wavelengths": 1.46, "electronic_permittivity": 2.14, "refractive_index_at_589_nm": 1.48, "abbe_number": 45, "onset_of_direct_absorption_at_1_per_μm_eV": 3.87, "onset_above_band_gap_eV": 0.27, "onset_of_direct_absorption_at_10_per_μm_eV": 6.37, "direct_absorption_at_589_nm_per_μm": 0, "efficiency_of_an_ideal_solar_cell_0.5_μm_thick_by_direct_absorption_percent": 0.2}, "ground_state": {"method": "r²SCAN+U", "program": "dft", "energy_above_hull_meV_per_atom": 99, "magnetic_order": "ferromagnetic", "kind_of_order_is_decided_in_this_method": false}, "notes_on_the_results": {"notes": ["Every transition is moved up by 1.46 eV, which makes the least direct gap 3.61 eV, as in HSE06. The band gap in HSE06 is 3.59 eV, and without phonons nothing is absorbed between the two.", "The transition across r²SCAN+U's least direct gap, at X, is forbidden or nearly so: its Kane energy 2|p|²/m is under 0.01 eV. No transition at that point up to 3.0 eV higher has a mean Kane energy of 1 eV.", "The polarisations' onsets lie close together: their spread, from where one reaches 1 per μm to where all do, is 0.02 eV.", "Up to 11 eV, the mean ε₂, smoothed by 0.1 eV, has peaks of 0.66 at 6.5 eV, 2.7 at 8.8 eV and 3.0 at 10.5 eV.", "In a magnet one shift for all transitions is crude, and those within an ion's own shell, which colour many such crystals, are missing. Its magnetic order, with its orbitals, has less symmetry than the given structure, and so adds to any difference between polarisations. Domains, or warmth, would average that part out. With Pb and uranium, spin–orbit coupling could lower the edge by anything from almost nothing to about 1.2 eV, and no value from this spectrum is corrected for that. If p, d or f levels of Pb and uranium form a band edge, spin–orbit coupling mixes them, which can brighten a weak or forbidden transition, though not one that parity forbids. r²SCAN+U misplaces the f levels of uranium, so the transitions from or to them are unreliable.", "The order of its spins splits polarisations that the given structure makes alike, so the spread of the onsets is unsure, and the birefringence may owe something to that order.", "The remaining notes are on the crystal's structure and ground state.", "The crystal lies 99 meV per atom above another structure of this formula, one built by analogy with a form of PbZrF₆, in space group Cmme.", "The magnetic order is undecided, since the lowest states are too close to rank with confidence.", "The gap depends on the order: in r²SCAN+U and on the same k-points, another state, with opposed spins and no net moment, has a gap that is 0.08 eV wider.", "An order of the f orbitals strains the crystal by up to 2.1% and shifts atoms by up to 0.01 Å, which is averaged out in the structure that is given."]}, "run_times": {"this_property": ["HSE06 single point with band energies, 2 runs (8 atoms, 50 k-points, bands at 2 k-points, spin-polarised): 64 to 77 s each on 16 vCPUs.", "PBEsol+U single point, 2 runs (8 atoms, 16 k-points, spin-polarised): 6 to 7 s each on 4 vCPUs (Intel Xeon).", "PBEsol+U search for the lowest filling of the orbitals (8 atoms, 16 k-points, spin-polarised, light settings): 22 s on 4 vCPUs (Intel Xeon).", "r²SCAN+U single point with independent-particle optics, 2 runs (8 atoms, 6×6×6 k-mesh, spin-polarised): 58 s (1 k-point for the optics, 27 empty bands) and 12 min (49 empty bands, k·p interpolation between the k-points) on 4 vCPUs (Intel Xeon).", "Together these used 93 vCPU-minutes."]}}